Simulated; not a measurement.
{"material": "amorphous Hf₀.₇Si₀.₃O₂ on Ge", "family": "amorphous insulators on silicon, germanium and other cubic channels", "design": {"channel": "Ge", "host": "Hf", "guest": "Si", "share": 0.3, "nitrogen": 0}, "what": "one periodic stack of amorphous Hf₀.₇Si₀.₃O₂ and Ge(001), with two interfaces", "formula": "Hf30Ge88O102Si13", "method": "A stack is periodic, with two abrupt interfaces on Ge(001), and has no native oxide, interlayer, hydrogen or fixed charge. The insulator has just enough extra anions to take the electrons of the faces' cut bonds. The insulator was melted and quenched between the faces by the learned potential PET-MAD, with every mass set to 25 u, under restraints that keep the channel whole, its back bonds free of anions, the anions apart and the film unpolarised. Then r²SCAN relaxed it for up to about eight steps at one k-point, with the channel's inner planes held, and lined up the two sides by the potentials at their atoms. The insulator's edges are medians over 6 cells of the glass alone, which PET-MAD quenched and r²SCAN relaxed. They are from PBE0 with 1/ε∞ of exact exchange, in one snapshot of PET-MAD's zero-point and 300 K vibrations. The channel's edges are HSE06's at r²SCAN's lattice, with the valence edge raised as spin–orbit coupling raises r²SCAN's. The code is our DFT code, but for the channel's lattice and spin–orbit shift and the glass's ε∞, which are VASP's.", "check_against_measurements": {"summary": "This method failed its check, against internal photoemission from one group on 12 channels and photoemission from seven groups on silicon. Between channels, a change in the insulator's conduction edge over the channel's valence edge was 0.68 eV off (root mean square), where 0.5 was allowed and predicting no change gives 0.70. A change of insulator was 0.69 eV off for electrons, against 0.64, and 0.87 for holes, against 0.92. Without silica, both were about twice as far off as predicting no change. Against internal photoemission, the conduction edges of insulators other than silica lay 0.5 eV too low on silicon, on average, and 0.5 eV too high on germanium. Barriers for holes were 0.7 eV too high on average, and Al₂O₃'s and HfO₂'s on silicon 0.9 to 2.3 eV too high. Nine of the alloy channels weren't compared, SiGe among them. The channel's gap, which the barrier for electrons subtracts, is unchecked, as are the density, the permittivity and the bonds.", "properties": {}}, "caveats": ["The potential feels no long-range field, and it sets where the ions near the interface end up, and so the interface's dipole. Melting eight pairs again in r²SCAN moved their mean barriers by up to 0.7 eV, and the standard errors leave that out.", "A stack has a gap if r²SCAN gives it over 0.3 eV at its one k-point. The others are averaged in, and the mean is unsound if they are the majority.", "By our own rule, a cell is partly crystallised if its cations' strongest Bragg peak is over half a perfect crystal's. Glassy ones have 0.15 to 0.4 of it, and some lie between.", "The hybrid's gaps of these glasses can miss those of real films by about 2 eV either way. Silica's is 9.9 eV against a measured 8.9 (Afanas'ev and Stesmans, 2000)."], "against_photoemission": "This very pair wasn't compared. In the check's HfO₂ on Ge, the insulator's conduction edge over the channel's valence edge is 0.52 eV above one group's measured value, and the barrier for holes is within 0.1 eV of what follows from that group's gap of the insulator. This design may miss by another amount.", "this_stack": {"electron_barrier_ev": 2.065, "hole_barrier_ev": 4.219, "r2scan_gap_at_one_k_point_ev": 0.286}, "mean_of_all_stacks": {"electron_barrier_ev": 3.202, "hole_barrier_ev": 3.081, "percent_with_a_gap": 80.0}, "partly_crystallised": false, "strongest_bragg_peak_of_the_cations": 0.244, "mean_atom_of_the_channel_faces": {"bonds_to_insulator_anions": 2.188, "bonds_to_insulator_cations": 0.0, "bonds_along_the_face": 0.0, "share_with_under_four_bonds": 0.0}, "largest_force_left_ev_angstrom": 0.081, "quench_ps": 13.8, "structure_from_learned_potential": {"lattice_angstrom": [[11.361, 0.0, 0.0], [0.0, 11.361, 0.0], [0.0, 0.0, 32.71]], "sites_fractional": [["Ge", 0.9666, 0.949, 0.4401], ["Ge", 0.2561, 0.27, 0.4368], ["Ge", 0.0272, 0.5243, 0.4449], ["Ge", 0.26, 0.7131, 0.4397], ["Ge", 0.5206, 0.0172, 0.4282], ["Ge", 0.7264, 0.2241, 0.4368], ["Ge", 0.4883, 0.4533, 0.4437], ["Ge", 0.7377, 0.77, 0.4308], ["Ge", 0.1217, 0.3869, 0.3936], ["Ge", 0.3658, 0.1272, 0.3927], ["Ge", 0.1288, 0.8578, 0.3972], ["Ge", 0.3889, 0.6055, 0.3938], ["Ge", 0.6237, 0.365, 0.3921], ["Ge", 0.8805, 0.1167, 0.3967], ["Ge", 0.6257, 0.8841, 0.3827], ["Ge", 0.874, 0.6218, 0.3974], ["Ge", 0.0006, 0.2506, 0.3515], ["Ge", 0.2438, 0.9948, 0.3508], ["Ge", 0.997, 0.7449, 0.3501], ["Ge", 0.2521, 0.4984, 0.3482], ["Ge", 0.4949, 0.2467, 0.348], ["Ge", 0.7586, 0.0085, 0.3461], ["Ge", 0.4976, 0.7454, 0.348], ["Ge", 0.75, 0.4991, 0.3508], ["Ge", 0.125, 0.125, 0.3039], ["Ge", 0.375, 0.375, 0.3039], ["Ge", 0.125, 0.625, 0.3039], ["Ge", 0.375, 0.875, 0.3039], ["Ge", 0.625, 0.125, 0.3039], ["Ge", 0.875, 0.375, 0.3039], ["Ge", 0.625, 0.625, 0.3039], ["Ge", 0.875, 0.875, 0.3039], ["Ge", 0.0, 0.0, 0.2605], ["Ge", 0.25, 0.25, 0.2605], ["Ge", 0.0, 0.5, 0.2605], ["Ge", 0.25, 0.75, 0.2605], ["Ge", 0.5, 0.0, 0.2605], ["Ge", 0.75, 0.25, 0.2605], ["Ge", 0.5, 0.5, 0.2605], ["Ge", 0.75, 0.75, 0.2605], ["Ge", 0.125, 0.375, 0.2171], ["Ge", 0.375, 0.125, 0.2171], ["Ge", 0.125, 0.875, 0.2171], ["Ge", 0.375, 0.625, 0.2171], ["Ge", 0.625, 0.375, 0.2171], ["Ge", 0.875, 0.125, 0.2171], ["Ge", 0.625, 0.875, 0.2171], ["Ge", 0.875, 0.625, 0.2171], ["Ge", 0.0, 0.25, 0.1737], ["Ge", 0.25, 0.0, 0.1737], ["Ge", 0.0, 0.75, 0.1737], ["Ge", 0.25, 0.5, 0.1737], ["Ge", 0.5, 0.25, 0.1737], ["Ge", 0.75, 0.0, 0.1737], ["Ge", 0.5, 0.75, 0.1737], ["Ge", 0.75, 0.5, 0.1737], ["Ge", 0.125, 0.125, 0.1302], ["Ge", 0.375, 0.375, 0.1302], ["Ge", 0.125, 0.625, 0.1302], ["Ge", 0.375, 0.875, 0.1302], ["Ge", 0.625, 0.125, 0.1302], ["Ge", 0.875, 0.375, 0.1302], ["Ge", 0.625, 0.625, 0.1302], ["Ge", 0.875, 0.875, 0.1302], ["Ge", 0.9953, 0.0059, 0.0877], ["Ge", 0.2443, 0.259, 0.0884], ["Ge", 0.9983, 0.5075, 0.0846], ["Ge", 0.2505, 0.746, 0.0857], ["Ge", 0.5031, 0.0034, 0.0877], ["Ge", 0.742, 0.2561, 0.0865], ["Ge", 0.5038, 0.4982, 0.0851], ["Ge", 0.755, 0.7449, 0.0867], ["Ge", 0.1338, 0.3918, 0.0436], ["Ge", 0.3772, 0.142, 0.0486], ["Ge", 0.1099, 0.8687, 0.0468], ["Ge", 0.3916, 0.6355, 0.0418], ["Ge", 0.6372, 0.3861, 0.0377], ["Ge", 0.8748, 0.1397, 0.0456], ["Ge", 0.6495, 0.8928, 0.0488], ["Ge", 0.8702, 0.6211, 0.0368], ["Ge", 0.0135, 0.2582, 0.0035], ["Ge", 0.2636, 0.9862, 0.0168], ["Ge", 0.9614, 0.7887, 0.9981], ["Ge", 0.2772, 0.4992, 0.9993], ["Ge", 0.4751, 0.279, 0.9968], ["Ge", 0.7693, 0.0192, 0.9961], ["Ge", 0.5382, 0.7611, 0.0051], ["Ge", 0.7285, 0.5327, 0.9802], ["O", 0.6365, 0.6783, 0.8578], ["O", 0.2242, 0.4308, 0.9], ["O", 0.2157, 0.9425, 0.6997], ["Si", 0.2607, 0.0664, 0.6069], ["O", 0.1203, 0.1401, 0.9937], ["Hf", 0.524, 0.2163, 0.613], ["O", 0.6644, 0.8511, 0.6189], ["Hf", 0.8088, 0.1313, 0.5701], ["O", 0.3743, 0.6275, 0.737], ["O", 0.7201, 0.3364, 0.7898], ["Hf", 0.5517, 0.3172, 0.8081], ["O", 0.7829, 0.456, 0.559], ["Hf", 0.295, 0.1639, 0.8048], ["O", 0.9204, 0.5747, 0.614], ["O", 0.4945, 0.3883, 0.8747], ["O", 0.6515, 0.2164, 0.5626], ["O", 0.1707, 0.2622, 0.8407], ["Hf", 0.6899, 0.8278, 0.5611], ["O", 0.2058, 0.5834, 0.9597], ["O", 0.7709, 0.9919, 0.7777], ["O", 0.2972, 0.9978, 0.8201], ["O", 0.0341, 0.7682, 0.9501], ["O", 0.8056, 0.7489, 0.7874], ["O", 0.1795, 0.9035, 0.8811], ["Si", 0.903, 0.0814, 0.9133], ["Si", 0.1586, 0.5541, 0.9147], ["Hf", 0.8129, 0.2961, 0.8413], ["Hf", 0.8156, 0.8761, 0.8286], ["Hf", 0.6505, 0.6319, 0.796], ["Hf", 0.9795, 0.6769, 0.6577], ["O", 0.7695, 0.5981, 0.9273], ["O", 0.767, 0.9682, 0.6809], ["Si", 0.6903, 0.0872, 0.6866], ["O", 0.8417, 0.8635, 0.4575], ["O", 0.1568, 0.6631, 0.8817], ["O", 0.9602, 0.4581, 0.4836], ["O", 0.1865, 0.2103, 0.4801], ["Hf", 0.6656, 0.3697, 0.528], ["Hf", 0.5198, 0.781, 0.891], ["O", 0.8335, 0.7593, 0.6667], ["O", 0.5534, 0.3896, 0.599], ["O", 0.9747, 0.3869, 0.8459], ["O", 0.1937, 0.7859, 0.8137], ["O", 0.4544, 0.2509, 0.6676], ["O", 0.8732, 0.9624, 0.887], ["O", 0.022, 0.5053, 0.9108], ["O", 0.5692, 0.7734, 0.7734], ["O", 0.9217, 0.1944, 0.8833], ["O", 0.9714, 0.9398, 0.8116], ["O", 0.7369, 0.5489, 0.7465], ["Hf", 0.1877, 0.1133, 0.7068], ["Si", 0.2293, 0.8565, 0.6604], ["O", 0.3384, 0.1862, 0.7352], ["Hf", 0.4589, 0.7834, 0.7217], ["Si", 0.8004, 0.5726, 0.5866], ["Hf", 0.7346, 0.3827, 0.724], ["O", 0.6189, 0.0546, 0.9832], ["O", 0.3279, 0.7534, 0.6741], ["O", 0.7931, 0.6913, 0.5596], ["O", 0.5938, 0.0641, 0.7208], ["Hf", 0.3659, 0.3066, 0.9069], ["O", 0.6518, 0.6541, 0.9999], ["Hf", 0.8746, 0.5676, 0.879], ["Hf", 0.9062, 0.6009, 0.7727], ["O", 0.5369, 0.8051, 0.5339], ["Hf", 0.581, 0.9725, 0.7716], ["O", 0.268, 0.0147, 0.9583], ["O", 0.6136, 0.737, 0.4641], ["O", 0.0004, 0.072, 0.7115], ["O", 0.6483, 0.1254, 0.6414], ["O", 0.3748, 0.3265, 0.7987], ["Hf", 0.4704, 0.0014, 0.9614], ["Si", 0.4309, 0.2836, 0.7141], ["O", 0.6073, 0.8007, 0.6926], ["O", 0.9825, 0.6132, 0.7155], ["O", 0.2703, 0.566, 0.8216], ["O", 0.1701, 0.4249, 0.7602], ["O", 0.6436, 0.4207, 0.675], ["O", 0.5367, 0.8266, 0.9539], ["Si", 0.7175, 0.8408, 0.6642], ["O", 0.6567, 0.2127, 0.8548], ["Hf", 0.0885, 0.122, 0.5184], ["Hf", 0.9348, 0.2068, 0.6752], ["O", 0.9445, 0.4238, 0.7621], ["O", 0.6342, 0.937, 0.8377], ["Si", 0.2667, 0.8773, 0.843], ["O", 0.1571, 0.5348, 0.6697], ["Hf", 0.9336, 0.0531, 0.7689], ["O", 0.1079, 0.7893, 0.6496], ["O", 0.7492, 0.2871, 0.4854], ["O", 0.6851, 0.5773, 0.6174], ["Si", 0.4973, 0.7998, 0.4864], ["Si", 0.1653, 0.6555, 0.8303], ["Hf", 0.0666, 0.321, 0.8958], ["O", 0.2795, 0.9287, 0.6215], ["O", 0.1368, 0.1549, 0.7717], ["O", 0.62, 0.1167, 0.4522], ["O", 0.0329, 0.9894, 0.4866], ["O", 0.4888, 0.9716, 0.9022], ["O", 0.8915, 0.3793, 0.6876], ["O", 0.8061, 0.5528, 0.822], ["O", 0.0403, 0.0361, 0.9274], ["Hf", 0.3271, 0.5668, 0.6798], ["Si", 0.5889, 0.4852, 0.6345], ["O", 0.3627, 0.3833, 0.972], ["Si", 0.1581, 0.1011, 0.9478], ["O", 0.9178, 0.2048, 0.797], ["O", 0.778, 0.1908, 0.7065], ["O", 0.0008, 0.3016, 0.9517], ["O", 0.8176, 0.1065, 0.9503], ["Hf", 0.6011, 0.5141, 0.8989], ["O", 0.3846, 0.8075, 0.8561], ["O", 0.4254, 0.9271, 0.7481], ["O", 0.1741, 0.0732, 0.5679], ["O", 0.3869, 0.126, 0.5953], ["O", 0.6152, 0.4482, 0.9535], ["O", 0.3703, 0.7332, 0.4797], ["O", 0.467, 0.5522, 0.6468], ["O", 0.5501, 0.3063, 0.7423], ["O", 0.9379, 0.1834, 0.5367], ["O", 0.4578, 0.1984, 0.9471], ["O", 0.0935, 0.2743, 0.6958], ["Hf", 0.0563, 0.4414, 0.7097], ["O", 0.525, 0.5002, 0.7977], ["O", 0.5573, 0.4606, 0.4926], ["O", 0.3953, 0.9033, 0.0069], ["O", 0.8571, 0.8934, 0.9794], ["O", 0.475, 0.9344, 0.4709], ["O", 0.7771, 0.9729, 0.5525], ["O", 0.8953, 0.1528, 0.622], ["Hf", 0.344, 0.4871, 0.7758], ["Hf", 0.0233, 0.8516, 0.8988], ["O", 0.0408, 0.6135, 0.8124], ["O", 0.2045, 0.1319, 0.6469], ["O", 0.7575, 0.4208, 0.8796], ["O", 0.3624, 0.4137, 0.714], ["O", 0.2019, 0.2079, 0.919], ["O", 0.3691, 0.36, 0.4582], ["O", 0.4762, 0.629, 0.9128], ["Hf", 0.5435, 0.0816, 0.8597], ["O", 0.1461, 0.625, 0.4607], ["Hf", 0.0632, 0.3153, 0.7947], ["O", 0.9069, 0.7461, 0.8682], ["O", 0.5065, 0.1196, 0.8], ["O", 0.3925, 0.1811, 0.8643]]}, "structure_after_r2scan": {"lattice_angstrom": [[11.361, 0.0, 0.0], [0.0, 11.361, 0.0], [0.0, 0.0, 32.71]], "sites_fractional": [["Ge", 0.973, 0.9481, 0.4358], ["Ge", 0.2632, 0.2732, 0.4307], ["Ge", 0.0253, 0.5246, 0.4421], ["Ge", 0.2577, 0.7142, 0.4373], ["Ge", 0.5223, 0.022, 0.4257], ["Ge", 0.731, 0.2258, 0.4411], ["Ge", 0.489, 0.4603, 0.438], ["Ge", 0.7393, 0.7747, 0.4289], ["Ge", 0.1224, 0.3897, 0.3919], ["Ge", 0.3702, 0.1289, 0.3898], ["Ge", 0.1312, 0.8579, 0.3943], ["Ge", 0.3879, 0.6108, 0.3918], ["Ge", 0.6323, 0.3655, 0.3931], ["Ge", 0.884, 0.1209, 0.3982], ["Ge", 0.6272, 0.8876, 0.3815], ["Ge", 0.8742, 0.6245, 0.3971], ["Ge", 0.002, 0.252, 0.3503], ["Ge", 0.2459, 0.996, 0.3489], ["Ge", 0.9971, 0.7446, 0.3487], ["Ge", 0.253, 0.4998, 0.3467], ["Ge", 0.5009, 0.2495, 0.3472], ["Ge", 0.7615, 0.0126, 0.3458], ["Ge", 0.4992, 0.7481, 0.3468], ["Ge", 0.7528, 0.5007, 0.3499], ["Ge", 0.125, 0.125, 0.3039], ["Ge", 0.375, 0.375, 0.3039], ["Ge", 0.125, 0.625, 0.3039], ["Ge", 0.375, 0.875, 0.3039], ["Ge", 0.625, 0.125, 0.3039], ["Ge", 0.875, 0.375, 0.3039], ["Ge", 0.625, 0.625, 0.3039], ["Ge", 0.875, 0.875, 0.3039], ["Ge", 0.0, 0.0, 0.2605], ["Ge", 0.25, 0.25, 0.2605], ["Ge", 0.0, 0.5, 0.2605], ["Ge", 0.25, 0.75, 0.2605], ["Ge", 0.5, 0.0, 0.2605], ["Ge", 0.75, 0.25, 0.2605], ["Ge", 0.5, 0.5, 0.2605], ["Ge", 0.75, 0.75, 0.2605], ["Ge", 0.125, 0.375, 0.2171], ["Ge", 0.375, 0.125, 0.2171], ["Ge", 0.125, 0.875, 0.2171], ["Ge", 0.375, 0.625, 0.2171], ["Ge", 0.625, 0.375, 0.2171], ["Ge", 0.875, 0.125, 0.2171], ["Ge", 0.625, 0.875, 0.2171], ["Ge", 0.875, 0.625, 0.2171], ["Ge", 0.0, 0.25, 0.1737], ["Ge", 0.25, 0.0, 0.1737], ["Ge", 0.0, 0.75, 0.1737], ["Ge", 0.25, 0.5, 0.1737], ["Ge", 0.5, 0.25, 0.1737], ["Ge", 0.75, 0.0, 0.1737], ["Ge", 0.5, 0.75, 0.1737], ["Ge", 0.75, 0.5, 0.1737], ["Ge", 0.125, 0.125, 0.1302], ["Ge", 0.375, 0.375, 0.1302], ["Ge", 0.125, 0.625, 0.1302], ["Ge", 0.375, 0.875, 0.1302], ["Ge", 0.625, 0.125, 0.1302], ["Ge", 0.875, 0.375, 0.1302], ["Ge", 0.625, 0.625, 0.1302], ["Ge", 0.875, 0.875, 0.1302], ["Ge", 0.9933, 0.0058, 0.0867], ["Ge", 0.2439, 0.2577, 0.0876], ["Ge", 0.9954, 0.508, 0.0845], ["Ge", 0.2456, 0.747, 0.0853], ["Ge", 0.5036, 0.0026, 0.0859], ["Ge", 0.7432, 0.2531, 0.0854], ["Ge", 0.5004, 0.4989, 0.0845], ["Ge", 0.7523, 0.7442, 0.0863], ["Ge", 0.1245, 0.3855, 0.0427], ["Ge", 0.37, 0.1349, 0.0458], ["Ge", 0.1009, 0.8644, 0.0445], ["Ge", 0.3789, 0.629, 0.0405], ["Ge", 0.6243, 0.3758, 0.0366], ["Ge", 0.8657, 0.1293, 0.0417], ["Ge", 0.6413, 0.8809, 0.0449], ["Ge", 0.8576, 0.6134, 0.0362], ["Ge", 0.004, 0.2523, 0.0021], ["Ge", 0.2523, 0.9816, 0.0147], ["Ge", 0.9529, 0.7729, 0.9973], ["Ge", 0.2652, 0.49, 0.9982], ["Ge", 0.4625, 0.2713, 0.9937], ["Ge", 0.757, 0.0036, 0.9927], ["Ge", 0.5201, 0.7529, 0.0034], ["Ge", 0.7049, 0.5176, 0.9801], ["O", 0.6012, 0.6721, 0.8566], ["O", 0.2052, 0.4192, 0.8981], ["O", 0.1912, 0.9532, 0.6938], ["Si", 0.267, 0.0657, 0.6022], ["O", 0.1114, 0.1362, 0.9917], ["Hf", 0.5212, 0.2232, 0.6091], ["O", 0.6635, 0.8755, 0.6153], ["Hf", 0.8087, 0.1593, 0.5508], ["O", 0.3572, 0.6235, 0.7313], ["O", 0.6928, 0.336, 0.786], ["Hf", 0.5244, 0.3185, 0.8054], ["O", 0.7693, 0.4763, 0.5553], ["Hf", 0.2672, 0.1594, 0.8019], ["O", 0.9052, 0.5863, 0.6118], ["O", 0.4722, 0.3824, 0.8712], ["O", 0.6399, 0.2264, 0.5609], ["O", 0.1442, 0.2586, 0.8369], ["Hf", 0.6849, 0.8518, 0.5572], ["O", 0.1926, 0.5696, 0.9581], ["O", 0.7392, 0.9971, 0.7715], ["O", 0.2476, 0.9965, 0.8201], ["O", 0.0205, 0.7352, 0.9497], ["O", 0.7833, 0.751, 0.7857], ["O", 0.1231, 0.8884, 0.8788], ["Si", 0.8805, 0.0817, 0.91], ["Si", 0.1424, 0.5438, 0.9133], ["Hf", 0.7881, 0.2925, 0.8369], ["Hf", 0.7985, 0.8889, 0.8217], ["Hf", 0.6266, 0.6318, 0.7953], ["Hf", 0.9698, 0.6842, 0.6555], ["O", 0.7525, 0.5777, 0.9259], ["O", 0.7509, 0.9766, 0.6822], ["Si", 0.6713, 0.0947, 0.6871], ["O", 0.8461, 0.8681, 0.4538], ["O", 0.1489, 0.6468, 0.8793], ["O", 0.9579, 0.4533, 0.4799], ["O", 0.2004, 0.2054, 0.4737], ["Hf", 0.6458, 0.3856, 0.5297], ["Hf", 0.4845, 0.7707, 0.8909], ["O", 0.8257, 0.7731, 0.6634], ["O", 0.5462, 0.4043, 0.5924], ["O", 0.9483, 0.3847, 0.8434], ["O", 0.1679, 0.7777, 0.8117], ["O", 0.4393, 0.2701, 0.6603], ["O", 0.8486, 0.9681, 0.8809], ["O", 0.0046, 0.4976, 0.9083], ["O", 0.548, 0.7695, 0.7691], ["O", 0.8965, 0.1952, 0.8804], ["O", 0.9441, 0.95, 0.7969], ["O", 0.7132, 0.5516, 0.7446], ["Hf", 0.1664, 0.1253, 0.6979], ["Si", 0.2151, 0.8628, 0.6565], ["O", 0.3196, 0.1879, 0.7258], ["Hf", 0.447, 0.7772, 0.7161], ["Si", 0.7861, 0.591, 0.5841], ["Hf", 0.7109, 0.3884, 0.7212], ["O", 0.6022, 0.0475, 0.9829], ["O", 0.3081, 0.7566, 0.6714], ["O", 0.7832, 0.7116, 0.558], ["O", 0.5683, 0.0735, 0.7187], ["Hf", 0.3456, 0.2979, 0.9051], ["O", 0.6309, 0.6467, 0.993], ["Hf", 0.8549, 0.5609, 0.8764], ["Hf", 0.8833, 0.6025, 0.7704], ["O", 0.5316, 0.8196, 0.5317], ["Hf", 0.5524, 0.973, 0.7676], ["O", 0.2486, 0.0051, 0.9549], ["O", 0.6152, 0.7474, 0.4634], ["O", 0.9789, 0.0875, 0.7011], ["O", 0.6358, 0.1393, 0.6427], ["O", 0.3493, 0.3222, 0.7935], ["Hf", 0.4566, 0.996, 0.9596], ["Si", 0.4095, 0.2883, 0.7072], ["O", 0.5952, 0.8031, 0.6867], ["O", 0.9589, 0.6179, 0.7134], ["O", 0.2449, 0.5601, 0.8147], ["O", 0.1436, 0.4258, 0.7545], ["O", 0.6271, 0.4307, 0.6703], ["O", 0.5143, 0.8174, 0.9516], ["Si", 0.7078, 0.8514, 0.6611], ["O", 0.633, 0.2062, 0.8491], ["Hf", 0.1066, 0.1131, 0.5111], ["Hf", 0.9077, 0.2205, 0.6644], ["O", 0.9186, 0.4251, 0.7578], ["O", 0.6122, 0.9392, 0.8306], ["Si", 0.2221, 0.8744, 0.8435], ["O", 0.1305, 0.5479, 0.6667], ["Hf", 0.8952, 0.0647, 0.756], ["O", 0.0945, 0.797, 0.6434], ["O", 0.7446, 0.2733, 0.4946], ["O", 0.6684, 0.5934, 0.6142], ["Si", 0.4945, 0.8067, 0.4839], ["Si", 0.1421, 0.6472, 0.8288], ["Hf", 0.0449, 0.315, 0.8931], ["O", 0.2778, 0.9293, 0.6186], ["O", 0.1189, 0.1703, 0.764], ["O", 0.6205, 0.1184, 0.4515], ["O", 0.0503, 0.9773, 0.4813], ["O", 0.4858, 0.9668, 0.9006], ["O", 0.8648, 0.3864, 0.6832], ["O", 0.7821, 0.5566, 0.8197], ["O", 0.0155, 0.0386, 0.9263], ["Hf", 0.3049, 0.5694, 0.6744], ["Si", 0.5735, 0.4971, 0.6301], ["O", 0.348, 0.3734, 0.9699], ["Si", 0.1399, 0.0949, 0.9454], ["O", 0.8941, 0.2064, 0.791], ["O", 0.7656, 0.1927, 0.7069], ["O", 0.985, 0.2918, 0.9496], ["O", 0.7919, 0.0968, 0.9467], ["Hf", 0.5775, 0.5059, 0.8982], ["O", 0.3444, 0.818, 0.8604], ["O", 0.4041, 0.9209, 0.7402], ["O", 0.1862, 0.0701, 0.5621], ["O", 0.3964, 0.1185, 0.5914], ["O", 0.5924, 0.433, 0.9512], ["O", 0.3707, 0.7347, 0.4767], ["O", 0.4483, 0.5586, 0.6424], ["O", 0.5251, 0.3141, 0.7372], ["O", 0.9596, 0.1848, 0.5247], ["O", 0.4435, 0.1907, 0.9438], ["O", 0.0691, 0.2857, 0.6815], ["Hf", 0.0315, 0.4449, 0.705], ["O", 0.5002, 0.4989, 0.794], ["O", 0.5575, 0.468, 0.4874], ["O", 0.3817, 0.896, 0.0045], ["O", 0.8633, 0.8839, 0.9697], ["O", 0.4667, 0.9383, 0.4667], ["O", 0.7701, 0.9957, 0.5432], ["O", 0.8701, 0.1877, 0.6083], ["Hf", 0.3219, 0.4836, 0.7698], ["Hf", 0.9765, 0.8451, 0.9064], ["O", 0.014, 0.6063, 0.8128], ["O", 0.2079, 0.1386, 0.6399], ["O", 0.7275, 0.4182, 0.8729], ["O", 0.3336, 0.4154, 0.7077], ["O", 0.1824, 0.199, 0.9151], ["O", 0.3732, 0.3647, 0.4528], ["O", 0.4461, 0.6167, 0.9118], ["Hf", 0.5201, 0.0764, 0.8562], ["O", 0.1444, 0.6253, 0.4578], ["Hf", 0.0394, 0.3169, 0.791], ["O", 0.8804, 0.743, 0.8691], ["O", 0.4692, 0.1111, 0.7967], ["O", 0.3688, 0.1756, 0.8612]]}, "definitions": "The barrier for holes is the channel's valence edge less the insulator's, and that for electrons is the insulator's conduction edge less the channel's. By our own rule, the glass's valence edge passes over one filled level for every 20 anions, which in oxides usually puts it 0.2 to 0.7 eV under the highest, and with nitrogen can put it further. Its conduction edge passes over up to as many empty levels that are spread over fewer than ten atoms.", "run_times": ["r²SCAN and HSE06 on the channel's crystal in our DFT code (8 atoms): 44 s on 16 vCPUs (Intel Xeon).", "melt, quench and vibrations of the glass with PET-MAD, 6 runs (102 atoms): 1,969 to 2,621 s each on 4 vCPUs (AMD EPYC).", "r²SCAN relaxation of the glass in our DFT code, 6 runs (102 atoms): 174 to 953 s each on 16 vCPUs (AMD EPYC, Intel Xeon).", "levels of the glass in our DFT code, once with HSE06 and twice with dielectric-dependent PBE0, 6 runs (102 atoms): 341 to 704 s each on 16 vCPUs (AMD EPYC, Intel Xeon).", "melt and quench of the insulator on the channel with PET-MAD, 10 runs (233 atoms): 659 to 1,211 s each on 16 vCPUs (AMD EPYC, Intel Xeon).", "r²SCAN relaxation of the stack in our DFT code, 10 runs (233 atoms): 395 to 790 s each on 16 vCPUs (Intel Xeon)."]}